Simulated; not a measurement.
{"material": "amorphous AlYO₃ on monolayer MoS₂", "family": "amorphous insulators on monolayer channels", "design": {"channel": "MoS2", "host": "Y", "guest": "Al", "share": 0.5, "nitrogen": 0}, "what": "one periodic stack of amorphous AlYO₃ and monolayer MoS₂, with two interfaces", "formula": "Al24Mo12Y24H8O76S24", "method": "A stack is periodic, with one perfect trigonal prismatic sheet of 12 formula units between the two faces of a film of the insulator. The film was melted and quenched alone by the learned potential PET-MAD, with every mass set to 25 u, and four hydrogens on each face, which extra anions balance (two H₂O in an oxide). Restraints kept it within 21 Å, the anions apart, and each hydrogen on an anion near its face. That potential, with D3's dispersion, laid the sheet on the film and set the stack's height. Then r²SCAN+rVV10 relaxed its atoms for up to about eight steps at Γ, and r²SCAN at one other k-point lined up the sheet and the film's middle by the potentials at their atoms. The insulator's edges are medians over 6 cells of the glass alone, which PET-MAD quenched and r²SCAN relaxed. They are from PBE0 with 1/ε∞ of exact exchange, in one snapshot of PET-MAD's zero-point and 300 K vibrations. The sheet is cut from the 2H crystal, as r²SCAN+rVV10 relaxes that. Its edges are the free sheet's in HSE06, each moved as spin–orbit coupling moves r²SCAN's. The code is our DFT code, but for the crystal, the spin–orbit shifts and the glass's ε∞, which are VASP's.", "check_against_measurements": {"summary": "This method failed its check, against 20 barriers for holes by photoemission on MoS₂ and WS₂ of one or more layers. A change of insulator was 1.31 eV off (root mean square), where 0.5 was allowed and predicting no change gives 1.28. The values were 1.0 eV off, and the worst, one each of TiO₂ and ZnO, 2.5 eV. Three changes of channel on silica were 0.95 eV off, against 0.57. Six conduction edges by internal photoemission were from 0.4 eV too low to 1.4 eV too high. These figures are from before hydrogen was tethered to the anions in the melt. The channel's gap, which the barrier for electrons subtracts, is unchecked, as are the density, the permittivity and the bonds.", "properties": {}}, "caveats": ["The barriers rest on the dipoles of the film's faces, which the potential and the assumed amount of hydrogen set, and the standard errors leave that out. The potential feels no long-range field, and nothing keeps a film unpolarised. So a stack's barriers are for the film's middle, between faces whose own can differ by 2 eV. An insulator that is grown on a sheet may meet it quite differently, and its screening of the sheet's gap isn't included.", "A stack has a gap if r²SCAN gives it over 0.3 eV at its one k-point. The others are averaged in, and the mean is unsound if they are the majority.", "By our own rule, a cell is partly crystallised if its cations' strongest Bragg peak is over half a perfect crystal's. Glassy ones have 0.15 to 0.4 of it, and some lie between.", "The hybrid's gaps of these glasses can miss those of real films by about 2 eV either way. Silica's is 9.9 eV against a measured 8.9 (Afanas'ev and Stesmans, 2000).", "The quick quench leaves defects in some films, such as molecules of water, or silicon with under four anions."], "against_photoemission": "This very pair wasn't compared. In the check's Al₂O₃ on monolayer MoS₂, the insulator's conduction edge over the channel's valence edge is 0.31 eV above one group's measured value, and the barrier for holes is 0.61 eV below one group's measured value. In the check's Al₂O₃ on multilayer MoS₂, the barrier for holes is within 0.1 eV of the median of 2 series of measurements (whose values span 0.0 eV). In the check's Al₀.₅₇Hf₀.₄₃O₁.₇₂ on multilayer MoS₂, the barrier for holes is 0.18 eV below one group's measured value. In the check's Al₀.₇₁Hf₀.₂₉O₁.₆₅ on multilayer MoS₂, the barrier for holes is 0.25 eV below one group's measured value. This design may miss by another amount.", "this_stack": {"electron_barrier_ev": 3.075, "hole_barrier_ev": 1.255, "r2scan_gap_at_one_k_point_ev": 1.817}, "mean_of_all_stacks": {"electron_barrier_ev": 3.082, "hole_barrier_ev": 1.247, "percent_with_a_gap": 100.0}, "partly_crystallised": false, "strongest_bragg_peak_of_the_cations": 0.206, "closest_pair_across_without_hydrogen": {"atoms": "S–O", "angstrom": 2.88}, "hydrogens_on_no_anion": 0, "oxygens_with_two_or_more_hydrogens": 0, "quench_ps": 14.4, "structure_from_learned_potential": {"lattice_angstrom": [[11.0, 0.0, 0.0], [-5.5, 9.526, 0.0], [0.0, 0.0, 24.068]], "sites_fractional": [["Mo", 0.1777, 0.6822, 0.0635], ["S", 0.8452, 0.3481, 0.0008], ["S", 0.8433, 0.3479, 0.1295], ["Mo", 0.3427, 0.0168, 0.0624], ["S", 0.0085, 0.6812, 0.9999], ["S", 0.0136, 0.6844, 0.1279], ["Mo", 0.1765, 0.1826, 0.0637], ["S", 0.8423, 0.8491, 0.9995], ["S", 0.844, 0.8501, 0.1288], ["Mo", 0.342, 0.5146, 0.065], ["S", 0.0094, 0.1825, 0.9996], ["S", 0.0102, 0.1815, 0.129], ["Mo", 0.5105, 0.8512, 0.0642], ["S", 0.1766, 0.5138, 0.9998], ["S", 0.1761, 0.5163, 0.129], ["Mo", 0.5088, 0.3486, 0.0641], ["S", 0.1755, 0.0163, 0.9984], ["S", 0.1771, 0.0162, 0.1278], ["Mo", 0.6765, 0.6829, 0.0647], ["S", 0.344, 0.3502, 0.9996], ["S", 0.3425, 0.348, 0.1291], ["Mo", 0.8434, 0.0158, 0.0642], ["S", 0.5079, 0.6824, 0.001], ["S", 0.5094, 0.684, 0.1291], ["Mo", 0.677, 0.1819, 0.064], ["S", 0.3441, 0.8496, 0.9986], ["S", 0.3434, 0.8528, 0.1271], ["Mo", 0.8434, 0.5142, 0.0649], ["S", 0.511, 0.184, 0.9985], ["S", 0.5083, 0.182, 0.1274], ["Mo", 0.0099, 0.8498, 0.0636], ["S", 0.6765, 0.5152, 0.0009], ["S", 0.6751, 0.5151, 0.129], ["Mo", 0.0105, 0.3482, 0.0649], ["S", 0.6774, 0.0159, 0.9993], ["S", 0.6777, 0.0162, 0.129], ["Al", 0.6686, 0.766, 0.637], ["O", 0.2997, 0.5945, 0.3396], ["O", 0.2967, 0.8042, 0.5912], ["Y", 0.2328, 0.7391, 0.8054], ["Y", 0.3695, 0.0952, 0.8554], ["O", 0.1307, 0.0587, 0.4395], ["Al", 0.9379, 0.5725, 0.86], ["Al", 0.9172, 0.4789, 0.5974], ["O", 0.5067, 0.639, 0.2731], ["O", 0.6939, 0.8452, 0.3329], ["Y", 0.7653, 0.1003, 0.5834], ["O", 0.4213, 0.2597, 0.5462], ["Al", 0.3023, 0.4812, 0.4668], ["O", 0.538, 0.3695, 0.4168], ["O", 0.6549, 0.0031, 0.5056], ["O", 0.819, 0.0422, 0.408], ["Al", 0.4841, 0.7251, 0.3422], ["O", 0.1663, 0.064, 0.8042], ["O", 0.5189, 0.7005, 0.591], ["O", 0.1497, 0.1819, 0.3238], ["O", 0.1854, 0.4006, 0.2592], ["O", 0.3104, 0.7112, 0.2314], ["O", 0.5771, 0.1189, 0.8434], ["O", 0.7859, 0.7696, 0.5727], ["Y", 0.7098, 0.0666, 0.3083], ["O", 0.5263, 0.675, 0.6953], ["O", 0.6972, 0.4595, 0.7288], ["O", 0.5234, 0.8183, 0.4141], ["O", 0.9809, 0.186, 0.781], ["O", 0.6491, 0.185, 0.7362], ["O", 0.5306, 0.5955, 0.3746], ["Y", 0.0365, 0.4999, 0.478], ["O", 0.5216, 0.0445, 0.2454], ["O", 0.6154, 0.1132, 0.3991], ["Y", 0.6904, 0.3384, 0.8056], ["Al", 0.1156, 0.754, 0.5937], ["Y", 0.1589, 0.9963, 0.3442], ["O", 0.9, 0.7095, 0.8628], ["O", 0.3703, 0.9709, 0.7767], ["Y", 0.2065, 0.9774, 0.7184], ["O", 0.0065, 0.6113, 0.5457], ["O", 0.4915, 0.3217, 0.8371], ["Y", 0.3928, 0.9231, 0.4049], ["O", 0.1254, 0.906, 0.5511], ["Y", 0.5943, 0.2767, 0.6684], ["O", 0.5044, 0.4358, 0.6602], ["O", 0.2053, 0.8744, 0.273], ["Y", 0.4259, 0.4819, 0.8351], ["Al", 0.0494, 0.2458, 0.2901], ["O", 0.356, 0.1349, 0.6588], ["Y", 0.7164, 0.6617, 0.3073], ["Y", 0.9798, 0.9458, 0.6128], ["O", 0.6253, 0.6166, 0.7851], ["O", 0.338, 0.0073, 0.4818], ["O", 0.7921, 0.4274, 0.89], ["O", 0.4603, 0.875, 0.3209], ["O", 0.3742, 0.1031, 0.3666], ["Al", 0.6178, 0.5674, 0.7129], ["Al", 0.7344, 0.1185, 0.4481], ["O", 0.9931, 0.1278, 0.5705], ["Al", 0.139, 0.9132, 0.4742], ["O", 0.2139, 0.4093, 0.6189], ["Y", 0.5886, 0.2762, 0.3525], ["Al", 0.811, 0.7251, 0.5058], ["Al", 0.4774, 0.7433, 0.7524], ["O", 0.1572, 0.8301, 0.4078], ["O", 0.8902, 0.1222, 0.2642], ["Y", 0.5691, 0.4748, 0.5675], ["Y", 0.5089, 0.7615, 0.5058], ["O", 0.323, 0.7328, 0.7208], ["O", 0.2732, 0.3552, 0.416], ["Al", 0.6149, 0.5521, 0.4337], ["O", 0.8739, 0.6607, 0.2402], ["O", 0.5445, 0.4095, 0.2902], ["O", 0.4702, 0.5327, 0.4909], ["O", 0.7695, 0.952, 0.6462], ["Al", 0.9465, 0.4304, 0.3406], ["O", 0.2808, 0.6285, 0.474], ["Y", 0.0414, 0.206, 0.4246], ["Al", 0.0372, 0.7198, 0.2763], ["O", 0.7493, 0.4445, 0.6121], ["Al", 0.2124, 0.5693, 0.2749], ["Al", 0.0435, 0.8762, 0.828], ["O", 0.0687, 0.79, 0.7679], ["O", 0.0484, 0.5813, 0.6469], ["O", 0.1066, 0.6159, 0.8838], ["O", 0.2894, 0.3459, 0.7604], ["O", 0.9683, 0.7791, 0.3305], ["O", 0.0737, 0.0716, 0.6896], ["O", 0.881, 0.8836, 0.8073], ["O", 0.1881, 0.8823, 0.8679], ["Al", 0.7544, 0.7205, 0.8348], ["Al", 0.5563, 0.0372, 0.7785], ["O", 0.9335, 0.3345, 0.5782], ["Y", 0.2752, 0.29, 0.6745], ["O", 0.6146, 0.9174, 0.7648], ["O", 0.7658, 0.6062, 0.3866], ["Y", 0.3133, 0.6437, 0.6413], ["Al", 0.144, 0.2168, 0.7998], ["Al", 0.3668, 0.8752, 0.2608], ["O", 0.5915, 0.1245, 0.6065], ["O", 0.9691, 0.5402, 0.3983], ["O", 0.7806, 0.3069, 0.3162], ["Al", 0.0815, 0.3097, 0.5706], ["O", 0.9255, 0.5132, 0.792], ["O", 0.0487, 0.5659, 0.2887], ["Y", 0.359, 0.2178, 0.4589], ["O", 0.0233, 0.3255, 0.3523], ["O", 0.2086, 0.3039, 0.8664], ["O", 0.6231, 0.6605, 0.8866], ["O", 0.8862, 0.2753, 0.4623], ["O", 0.9582, 0.7777, 0.4648], ["Al", 0.9546, 0.6963, 0.3986], ["Y", 0.3811, 0.044, 0.5747], ["O", 0.1437, 0.3635, 0.502], ["O", 0.7715, 0.7116, 0.6805], ["O", 0.7054, 0.7662, 0.4618], ["Y", 0.346, 0.4188, 0.3287], ["Y", 0.8504, 0.0025, 0.7413], ["O", 0.3875, 0.6601, 0.814], ["Al", 0.7025, 0.863, 0.4056], ["Y", 0.9219, 0.6253, 0.7104], ["O", 0.0733, 0.8256, 0.653], ["O", 0.7099, 0.5449, 0.4971], ["H", 0.8517, 0.6063, 0.2066], ["H", 0.4732, 0.6658, 0.2407], ["H", 0.5371, 0.3924, 0.2507], ["H", 0.5347, 0.0964, 0.2115], ["H", 0.7381, 0.4387, 0.9188], ["H", 0.1429, 0.7039, 0.9043], ["H", 0.1432, 0.2984, 0.8941], ["H", 0.641, 0.6903, 0.9245]]}, "structure_after_r2scan": {"lattice_angstrom": [[11.0, 0.0, 0.0], [-5.5, 9.526, 0.0], [0.0, 0.0, 24.068]], "sites_fractional": [["Mo", 0.2, 0.7119, 0.0656], ["S", 0.8683, 0.379, 0.0026], ["S", 0.8666, 0.3786, 0.1323], ["Mo", 0.3654, 0.046, 0.0651], ["S", 0.0319, 0.712, 0.0016], ["S", 0.0361, 0.7137, 0.1307], ["Mo", 0.1996, 0.2128, 0.0662], ["S", 0.8655, 0.8791, 0.0015], ["S", 0.8671, 0.8795, 0.1318], ["Mo", 0.3654, 0.5455, 0.0671], ["S", 0.0323, 0.2122, 0.0016], ["S", 0.0335, 0.2119, 0.1318], ["Mo", 0.5332, 0.8813, 0.0667], ["S", 0.1998, 0.5442, 0.0013], ["S", 0.1986, 0.5456, 0.1312], ["Mo", 0.5319, 0.3791, 0.0659], ["S", 0.1985, 0.0464, 0.0006], ["S", 0.1999, 0.0461, 0.1309], ["Mo", 0.7, 0.7133, 0.067], ["S", 0.366, 0.3803, 0.0012], ["S", 0.3658, 0.3786, 0.1316], ["Mo", 0.8661, 0.0457, 0.0668], ["S", 0.5321, 0.7138, 0.0032], ["S", 0.5328, 0.7141, 0.1317], ["Mo", 0.7003, 0.2126, 0.0665], ["S", 0.3666, 0.8791, 0.0005], ["S", 0.3647, 0.8805, 0.1301], ["Mo", 0.8667, 0.5454, 0.0669], ["S", 0.5339, 0.2132, 0.0007], ["S", 0.5318, 0.2122, 0.1303], ["Mo", 0.0328, 0.8794, 0.0661], ["S", 0.7004, 0.5465, 0.0021], ["S", 0.6972, 0.5443, 0.1309], ["Mo", 0.0335, 0.3788, 0.0669], ["S", 0.7003, 0.0466, 0.0015], ["S", 0.7003, 0.0465, 0.1318], ["Al", 0.6649, 0.7573, 0.6358], ["O", 0.296, 0.5887, 0.3386], ["O", 0.2991, 0.798, 0.5893], ["Y", 0.2188, 0.7194, 0.8027], ["Y", 0.3584, 0.0825, 0.8528], ["O", 0.1253, 0.0512, 0.4388], ["Al", 0.9283, 0.5611, 0.8596], ["Al", 0.9213, 0.4733, 0.5985], ["O", 0.503, 0.633, 0.272], ["O", 0.6898, 0.8375, 0.3335], ["Y", 0.7633, 0.0946, 0.5817], ["O", 0.416, 0.2543, 0.5467], ["Al", 0.295, 0.4733, 0.4644], ["O", 0.5311, 0.3618, 0.416], ["O", 0.6439, 0.9938, 0.5056], ["O", 0.8116, 0.0324, 0.4089], ["Al", 0.4803, 0.7182, 0.3415], ["O", 0.1582, 0.052, 0.8015], ["O", 0.5156, 0.6819, 0.589], ["O", 0.1448, 0.1762, 0.3221], ["O", 0.1793, 0.3955, 0.2578], ["O", 0.3079, 0.7088, 0.231], ["O", 0.5677, 0.1069, 0.8434], ["O", 0.7835, 0.7593, 0.5733], ["Y", 0.706, 0.0608, 0.3096], ["O", 0.5198, 0.6669, 0.6936], ["O", 0.6904, 0.4519, 0.7308], ["O", 0.5167, 0.8086, 0.414], ["O", 0.9732, 0.1742, 0.7775], ["O", 0.6353, 0.1728, 0.7365], ["O", 0.5252, 0.5869, 0.3736], ["Y", 0.0292, 0.4906, 0.4776], ["O", 0.5154, 0.045, 0.2474], ["O", 0.6107, 0.1058, 0.3981], ["Y", 0.6827, 0.3266, 0.8056], ["Al", 0.1171, 0.7482, 0.5924], ["Y", 0.1528, 0.9909, 0.3442], ["O", 0.8864, 0.6952, 0.8604], ["O", 0.3591, 0.9532, 0.7777], ["Y", 0.2007, 0.9645, 0.7166], ["O", 0.0056, 0.6044, 0.5459], ["O", 0.4837, 0.3106, 0.8374], ["Y", 0.3877, 0.9169, 0.4043], ["O", 0.1254, 0.8995, 0.5506], ["Y", 0.5919, 0.2716, 0.6676], ["O", 0.5008, 0.427, 0.6599], ["O", 0.2006, 0.868, 0.2731], ["Y", 0.415, 0.4675, 0.8331], ["Al", 0.0438, 0.2399, 0.2889], ["O", 0.3533, 0.124, 0.6581], ["Y", 0.7106, 0.6533, 0.3079], ["Y", 0.9769, 0.9367, 0.6113], ["O", 0.613, 0.6082, 0.7843], ["O", 0.3345, 0.0028, 0.4807], ["O", 0.7821, 0.4178, 0.8912], ["O", 0.459, 0.8692, 0.3199], ["O", 0.3684, 0.0944, 0.3652], ["Al", 0.6118, 0.5592, 0.7125], ["Al", 0.7269, 0.1093, 0.4482], ["O", 0.9915, 0.1197, 0.5694], ["Al", 0.1348, 0.906, 0.4737], ["O", 0.2137, 0.4005, 0.6164], ["Y", 0.5815, 0.2679, 0.3518], ["Al", 0.8048, 0.7146, 0.5059], ["Al", 0.4695, 0.7311, 0.7517], ["O", 0.1517, 0.8223, 0.4077], ["O", 0.8841, 0.1173, 0.2629], ["Y", 0.557, 0.473, 0.567], ["Y", 0.497, 0.7528, 0.506], ["O", 0.3156, 0.7216, 0.7199], ["O", 0.2663, 0.3475, 0.4138], ["Al", 0.608, 0.544, 0.4336], ["O", 0.8705, 0.6499, 0.2406], ["O", 0.5393, 0.4026, 0.2896], ["O", 0.4615, 0.5229, 0.489], ["O", 0.7637, 0.9437, 0.6444], ["Al", 0.9406, 0.4232, 0.3399], ["O", 0.2725, 0.6194, 0.4738], ["Y", 0.0347, 0.1971, 0.4242], ["Al", 0.0335, 0.7132, 0.2773], ["O", 0.7595, 0.4471, 0.6182], ["Al", 0.2093, 0.5648, 0.2742], ["Al", 0.0315, 0.8653, 0.8266], ["O", 0.059, 0.7791, 0.7669], ["O", 0.0563, 0.5753, 0.6466], ["O", 0.098, 0.6201, 0.8859], ["O", 0.283, 0.3331, 0.758], ["O", 0.9636, 0.7724, 0.3308], ["O", 0.0706, 0.061, 0.6882], ["O", 0.8704, 0.875, 0.8083], ["O", 0.1724, 0.876, 0.8702], ["Al", 0.7424, 0.7101, 0.8344], ["Al", 0.5465, 0.0242, 0.7787], ["O", 0.9333, 0.3278, 0.5777], ["Y", 0.2705, 0.2773, 0.6718], ["O", 0.6058, 0.9056, 0.7645], ["O", 0.7609, 0.6012, 0.3874], ["Y", 0.3066, 0.6326, 0.6406], ["Al", 0.1358, 0.2039, 0.7964], ["Al", 0.3636, 0.8724, 0.2612], ["O", 0.5938, 0.1243, 0.6052], ["O", 0.9622, 0.5318, 0.3979], ["O", 0.7747, 0.3012, 0.3153], ["Al", 0.0795, 0.3013, 0.5689], ["O", 0.9233, 0.5019, 0.7921], ["O", 0.0451, 0.5594, 0.2886], ["Y", 0.3529, 0.213, 0.4593], ["O", 0.0153, 0.3164, 0.3514], ["O", 0.1967, 0.2901, 0.8638], ["O", 0.6101, 0.6467, 0.8862], ["O", 0.8789, 0.2645, 0.4633], ["O", 0.953, 0.7697, 0.4654], ["Al", 0.9497, 0.6893, 0.399], ["Y", 0.3825, 0.0392, 0.5732], ["O", 0.1383, 0.354, 0.5001], ["O", 0.7663, 0.7054, 0.6815], ["O", 0.6973, 0.7558, 0.4629], ["Y", 0.3408, 0.4108, 0.3273], ["Y", 0.8413, 0.9889, 0.7392], ["O", 0.3755, 0.6454, 0.8127], ["Al", 0.6959, 0.8529, 0.4064], ["Y", 0.9139, 0.6118, 0.708], ["O", 0.0676, 0.8134, 0.6516], ["O", 0.7013, 0.5344, 0.4977], ["H", 0.8452, 0.5816, 0.2115], ["H", 0.4702, 0.6625, 0.2402], ["H", 0.5328, 0.3864, 0.2501], ["H", 0.5267, 0.1035, 0.2158], ["H", 0.7226, 0.4376, 0.9144], ["H", 0.1305, 0.7196, 0.8972], ["H", 0.1269, 0.2879, 0.8884], ["H", 0.6134, 0.6923, 0.9206]]}, "definitions": "The barrier for holes is the channel's valence edge less the insulator's, and that for electrons is the insulator's conduction edge less the channel's. By our own rule, the glass's valence edge passes over one filled level for every 20 anions, which in oxides usually puts it 0.2 to 0.7 eV under the highest, and with nitrogen can put it further. Its conduction edge passes over up to as many empty levels that are spread over fewer than ten atoms.", "run_times": ["r²SCAN and HSE06 on the channel in our DFT code, 2 runs (3 to 12 atoms): 8 to 30 s each on 16 vCPUs (AMD EPYC, Intel Xeon).", "melt, quench and vibrations of the glass with PET-MAD, 6 runs (110 atoms): 1,494 to 2,301 s each on 4 vCPUs (AMD EPYC).", "r²SCAN relaxation of the glass in our DFT code, 6 runs (110 atoms): 90 to 662 s each on 16 vCPUs (AMD EPYC, Intel Xeon).", "levels of the glass in our DFT code, once with HSE06 and twice with dielectric-dependent PBE0, 6 runs (110 atoms): 173 to 328 s each on 16 vCPUs (AMD EPYC, Intel Xeon).", "melt and quench of the film with PET-MAD, 16 runs (132 atoms): 1,125 to 2,177 s each on 4 vCPUs (AMD EPYC, Intel Xeon).", "relaxation of the sheet on the film with PET-MAD and D3, 16 runs (168 atoms): 234 to 1,370 s each on 4 vCPUs (AMD EPYC, Intel Xeon).", "r²SCAN+rVV10 relaxation of the stack in our DFT code, 16 runs (168 atoms): 54 to 119 s each on 16 vCPUs (AMD EPYC)."]}